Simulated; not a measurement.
{"formula": "YCu3(OH)6Cl3", "space_group": "P-3m1", "property": "a calculation that gave no result", "of": {"calculation": "magnetocrystalline anisotropy", "settings": {"functional": "r2SCAN", "self-consistent": false}}, "method": {"name": "magnetocrystalline anisotropy, for the crystal as relaxed in r²SCAN+U (U = 3 eV on Cu)", "program": "dft"}, "notes": ["The remaining notes are on the crystal's structure and ground state.", "In our tests on ten oxides and oxychlorides of divalent Cu, the gap in r²SCAN with a U missed measured ones by 0.4 eV on average, and was from 1.0 too narrow to 0.4 too wide.", "r²SCAN+U can choose the wrong magnetic order, or give one to a crystal that really has none."], "caution": "The crystal's structure or ground state is in some doubt; see the notes after the results.", "structure": {"cell": {"a": 6.767, "c": 5.597}, "sites": [["Y", "1a", 0, 0, 0], ["Cu", "3e", 0.5, 0, 0], ["O", "6i", 0.191, 0.809, 0.1335], ["H", "6i", 0.2058, 0.7942, 0.3048], ["Cl", "1b", 0, 0, 0.5], ["Cl", "2d", "1/3", "2/3", 0.6342]], "relaxed_in": "r²SCAN+U (U = 3 eV on Cu)", "starting_structure": "a calculated one from the Open Quantum Materials Database"}, "ground_state": {"method": "r²SCAN+U", "program": "dft", "energy_above_hull_meV_per_atom": 0, "magnetic_order": "antiferromagnetic", "kind_of_order_is_decided_in_this_method": false}, "notes_on_the_results": {"notes": ["The anisotropy is not settled, since second variation couldn't be solved, and self-consistent runs alone aren't made for an order of so low a symmetry. The finest k-mesh has 24 points, with a smearing of 0.05 eV.", "The remaining notes are on the crystal's structure and ground state.", "The magnetic order is undecided, since the lowest states are too close to rank with confidence.", "The gap depends on the order: in r²SCAN+U and on the same k-points, another state, with a net moment of 1.0 μB per formula unit, has a gap that is 0.14 eV narrower.", "In its magnetic order, a distortion shifts atoms by up to 0.02 Å, which is averaged out in the structure that is given."]}, "run_times": {"this_calculation": ["r²SCAN single point with force-theorem magnetic anisotropy, stopped by an error (38 atoms, 24 k-points, spin-polarised): 98 s on 16 vCPUs (AMD EPYC).", "r²SCAN single point (38 atoms, 24 k-points, spin-polarised): 30 s on 16 vCPUs (AMD EPYC).", "pymatgen, Ewald sums of magnetic dipoles: 2 s on 4 vCPUs (AMD EPYC).", "Together these used 34 vCPU-minutes."]}}